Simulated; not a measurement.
{"formula": "Pd7InP2Te2", "space_group": "I4/mmm", "property": "relaxed structure and formation energy", "method": {"name": "r²SCAN", "program": "dft", "known_error": "On compounds other than oxides and halides in our tests, it missed measured formation enthalpies by 0.06 eV per atom and volumes by 1.6% on average. Its competing phases and elements may have used any of our builds. Put on one zero, their energies agreed within 0.13 meV per atom in nine of ten, but about one magnetic run in fifty ended in another state."}, "notes": ["A learned potential took the relaxation's first steps, and DFT finished it. No distortion of lower symmetry was looked for, except any that an order of spins or orbitals brings, so the crystal may be unstable against one.", "The values with spin–orbit coupling rest on a further run, with no atom moved. All the others leave it out.", "The hull is built from a list of measured and predicted phases of these elements, in the same method. Most of those were relaxed by a learned potential and then loosely by DFT, which in a few left the potential's cell as it was.", "In our tests the cohesive energies of 22 transition metals missed by 0.4 eV per atom on average, and a compound carries its elements' errors in proportion.", "The states at the Fermi level are averaged over about 0.1 eV.", "A label such as Pd1 counts that element's sites, in the structure's order.", "Our list of phases has no other structure of this formula, so none was compared."], "structure": {"cell": {"a": 3.937, "c": 28.7}, "sites": [["Pd", "2a", 0, 0, 0], ["Pd", "4e", 0, 0, 0.198], ["Pd", "8g", 0, 0.5, 0.0738], ["In", "2b", 0, 0, 0.5], ["P", "4e", 0, 0, 0.1176], ["Te", "4e", 0, 0, 0.2929]], "relaxed_in": "r²SCAN", "before_relaxation": {"source": "a calculated one from the Alexandria database", "space_group": "I4/mmm", "cell": {"a": 3.964, "c": 28.974}, "sites": [["Pd", "2a", 0, 0, 0], ["Pd", "4e", 0, 0, 0.1979], ["Pd", "8g", 0, 0.5, 0.0739], ["In", "2b", 0, 0, 0.5], ["P", "4e", 0, 0, 0.1176], ["Te", "4e", 0, 0, 0.292]]}}, "values": {"formation_energy_eV_per_atom": -0.47, "energy_above_hull_meV_per_atom": 49, "cohesive_energy_eV_per_atom": 4.0, "band_gap_eV": 0.0, "states_at_fermi_level_per_eV_per_atom": 0.26, "unenhanced_sommerfeld_coefficient_mJ_per_K2_per_mol_of_atoms": 0.61, "density_g_per_cm3": 8.79, "volume_Å3_per_atom": 18.53, "magnetic_order": "none", "formation_energy_with_spin_orbit_eV_per_atom": -0.467, "band_gap_with_spin_orbit_eV": 0.0, "states_at_fermi_level_with_spin_orbit_per_eV_per_atom": 0.24, "dimensions_of_bonding": 3, "is_polar": false, "nearest_neighbours_Å": {"Pd–P": 2.31, "Pd–Te": 2.72, "Pd–In": 2.78}, "neighbours": {"Pd1": "4 In at 2.78 Å and 8 Pd at 2.89 Å [cuboctahedron]", "Pd2": "1 P at 2.31 Å and 5 Te (1 at 2.72 and 4 at 2.80 Å) [PdPTe₅ octahedron, angles 85 to 95°]", "Pd3": "2 P at 2.34 Å (115° apart), 6 Pd (4 at 2.78 and 2 at 2.89 Å) and 2 In at 2.89 Å", "In": "12 Pd (4 at 2.78 and 8 at 2.89 Å) [cuboctahedron]", "P": "5 Pd (1 at 2.31 and 4 at 2.34 Å)", "Te": "5 Pd (1 at 2.72 and 4 at 2.80 Å) [TePd₅ square pyramid]"}, "shortest_distances_of_other_pairs_Å": {"In–In": 3.94}, "lowest_mixture_of_other_formulas": [{"formula": "Pd5InP", "space_group": "P4/mmm", "share_of_atoms": 0.583, "formation_energy_eV_per_atom": -0.603, "structure_is_from": "the Materials Project"}, {"formula": "PdTe2", "space_group": "P-3m1", "share_of_atoms": 0.25, "formation_energy_eV_per_atom": -0.334, "structure_is_from": "the Materials Project"}, {"formula": "PdP2", "space_group": "C2/c", "share_of_atoms": 0.1, "formation_energy_eV_per_atom": -0.497, "structure_is_from": "the Materials Project"}, {"formula": "Pd3P", "space_group": "Pnma", "share_of_atoms": 0.067, "formation_energy_eV_per_atom": -0.509, "structure_is_from": "the Materials Project"}], "energy_above_that_mixture_meV_per_atom": 49}, "notes_on_the_results": {"notes": ["Through its 1 P and 5 Te, Pd2 shares edges with 8 Pd, and corners with 8 Pd (Pd–P/Te–Pd 123 to 169°). Through its 2 P, Pd3 shares corners with 8 Pd (Pd–P–Pd 73 to 123°). That count leaves out In.", "The formation energy is relative to fcc Pd (ferromagnetic in r²SCAN, unlike the real metal; the moments lower that metal by about 10 meV per Pd atom), tetragonal In, black P (measured enthalpies usually start from red P or else from white P, which lies higher) and trigonal Te.", "No lower state came from starting with parallel or opposed spins."]}, "run_times": {"relaxation_and_ground_state": ["The learned potential PET-MAD, first guess at the structure, which DFT may not use (12 atoms): 16 s on 4 vCPUs (AMD EPYC).", "r²SCAN single point, 8 runs (12 atoms): from 15 s (200 k-points, light settings) to 39 s (243 k-points, spin-polarised, light settings) on 4 vCPUs (Intel Xeon), summing to 3.8 min.", "r²SCAN single point, 3 runs (24 atoms, 100 k-points, spin-polarised, light settings): 15 to 42 s each on 16 vCPUs, summing to 95 s.", "r²SCAN relaxation (12 atoms, 200 k-points, 5 steps): 27 s on 16 vCPUs (Intel Xeon).", "r²SCAN single point with band energies (12 atoms, 200 k-points, bands at 119 k-points): 8 s on 16 vCPUs (AMD EPYC).", "r²SCAN single point with density of states (12 atoms, 81 k-points, 648-point k-mesh for the density of states): 31 s on 4 vCPUs (Intel Xeon).", "r²SCAN+SOC single point with density of states (12 atoms, 81 k-points, 648-point k-mesh for the density of states): 51 s on 16 vCPUs (Intel Xeon).", "Together these used 66 vCPU-minutes."]}}